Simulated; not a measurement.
{"material": "amorphous Ta₀.₉Be₀.₁O₂.₃₅ on monolayer MoS₂", "family": "amorphous insulators on monolayer channels", "design": {"channel": "MoS2", "host": "Ta", "guest": "Be", "share": 0.1, "nitrogen": 0}, "what": "band alignment of amorphous Ta₀.₉Be₀.₁O₂.₃₅ and monolayer MoS₂, as the mean of 16 stacks", "method": "A stack is periodic, with one perfect trigonal prismatic sheet of 12 formula units between the two faces of a film of the insulator. The film was melted and quenched alone by the learned potential PET-MAD, with every mass set to 25 u, and four hydrogens on each face, which extra anions balance (two H₂O in an oxide). Restraints kept it within 21 Å, the anions apart, and each hydrogen on an anion near its face. That potential, with D3's dispersion, laid the sheet on the film and set the stack's height. Then r²SCAN+rVV10 relaxed its atoms for up to about eight steps at Γ, and r²SCAN at one other k-point lined up the sheet and the film's middle by the potentials at their atoms. The insulator's edges are medians over 6 cells of the glass alone, which PET-MAD quenched and r²SCAN relaxed. They are from PBE0 with 1/ε∞ of exact exchange, in one snapshot of PET-MAD's zero-point and 300 K vibrations. The sheet is cut from the 2H crystal, as r²SCAN+rVV10 relaxes that. Its edges are the free sheet's in HSE06, each moved as spin–orbit coupling moves r²SCAN's. The code is our DFT code, but for the crystal, the spin–orbit shifts and the glass's ε∞, which are VASP's. The optical permittivity is from r²SCAN in VASP.", "check_against_measurements": {"summary": "This method failed its check, against 20 barriers for holes by photoemission on MoS₂ and WS₂ of one or more layers. A change of insulator was 1.31 eV off (root mean square), where 0.5 was allowed and predicting no change gives 1.28. The values were 1.0 eV off, and the worst, one each of TiO₂ and ZnO, 2.5 eV. Three changes of channel on silica were 0.95 eV off, against 0.57. Six conduction edges by internal photoemission were from 0.4 eV too low to 1.4 eV too high. These figures are from before hydrogen was tethered to the anions in the melt. The channel's gap, which the barrier for electrons subtracts, is unchecked, as are the density, the permittivity and the bonds.", "properties": {}}, "caveats": ["The barriers rest on the dipoles of the film's faces, which the potential and the assumed amount of hydrogen set, and the standard errors leave that out. The potential feels no long-range field, and nothing keeps a film unpolarised. So a stack's barriers are for the film's middle, between faces whose own can differ by 2 eV. An insulator that is grown on a sheet may meet it quite differently, and its screening of the sheet's gap isn't included.", "A stack has a gap if r²SCAN gives it over 0.3 eV at its one k-point. The others are averaged in, and the mean is unsound if they are the majority.", "By our own rule, a cell is partly crystallised if its cations' strongest Bragg peak is over half a perfect crystal's. Glassy ones have 0.15 to 0.4 of it, and some lie between.", "The hybrid's gaps of these glasses can miss those of real films by about 2 eV either way. Silica's is 9.9 eV against a measured 8.9 (Afanas'ev and Stesmans, 2000).", "The quick quench leaves defects in some films, such as molecules of water, or silicon with under four anions."], "percent_of_stacks_with_a_gap": 100.0, "channel_gap_ev": 2.088, "values": {"electron_barrier_ev": 1.167, "hole_barrier_ev": 2.209, "insulator_gap_ev": 5.465, "density_g_cm3": 6.689, "optical_permittivity": 3.859}, "standard_errors_of_sampling": {"electron_barrier_ev": 0.139, "hole_barrier_ev": 0.107, "insulator_gap_ev": 0.173, "density_g_cm3": 0.083, "optical_permittivity": 0.064}, "standard_deviation_between_stacks_ev": 0.336, "with_the_glass_edges_from": {"r2scan": {"electron_barrier_ev": 0.5, "hole_barrier_ev": 1.339}, "hse06": {"electron_barrier_ev": 0.883, "hole_barrier_ev": 2.022}, "dielectric_dependent_pbe0_at_rest": {"electron_barrier_ev": 1.279, "hole_barrier_ev": 2.475}}, "partly_crystallised_but_counted_with_the_rest": {"stacks": "0 of 16", "cells_of_the_glass": "0 of 6"}, "estimate_for_four_sheets": {"how": "No such stack was calculated. Four free sheets' edges are placed by the potentials at their outermost sheet's atoms, in the monolayer's line-up. They are from a 6×6 k-mesh, which can widen the gap by about 0.1 eV.", "electron_barrier_ev": 1.175, "hole_barrier_ev": 2.749, "channel_gap_ev": 1.541}, "definitions": "The barrier for holes is the channel's valence edge less the insulator's, and that for electrons is the insulator's conduction edge less the channel's. By our own rule, the glass's valence edge passes over one filled level for every 20 anions, which in oxides usually puts it 0.2 to 0.7 eV under the highest, and with nitrogen can put it further. Its conduction edge passes over up to as many empty levels that are spread over fewer than ten atoms.", "run_times": ["r²SCAN and HSE06 on the channel in our DFT code, 2 runs (3 to 12 atoms): 8 to 30 s each on 16 vCPUs (AMD EPYC, Intel Xeon).", "melt, quench and vibrations of the glass with PET-MAD, 6 runs (97 atoms): 1,395 to 1,918 s each on 4 vCPUs (AMD EPYC).", "r²SCAN relaxation of the glass in our DFT code, 6 runs (97 atoms): 263 to 558 s each on 16 vCPUs (AMD EPYC, Intel Xeon).", "levels of the glass in our DFT code, once with HSE06 and twice with dielectric-dependent PBE0, 6 runs (97 atoms): 185 to 330 s each on 16 vCPUs (AMD EPYC).", "melt and quench of the film with PET-MAD, 16 runs (123 atoms): 1,360 to 2,225 s each on 4 vCPUs (AMD EPYC).", "relaxation of the sheet on the film with PET-MAD and D3, 16 runs (159 atoms): 484 to 1,127 s each on 4 vCPUs (AMD EPYC).", "r²SCAN+rVV10 relaxation of the stack in our DFT code, 16 runs (159 atoms): 62 to 156 s each on 16 vCPUs (AMD EPYC, Intel Xeon)."]}